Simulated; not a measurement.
{"formula": "NbRhPdPt", "space_group": "I-4m2", "property": "optical response and colour of a metal", "method": {"name": "r²SCAN", "program": "dft", "known_error": "In our tests on 21 metals, its reflectance near 633 nm missed the measured one by 4 percentage points in the median, but by 19 to 28 in copper, TiN and AuAl₂, and in an earlier test by 38 in VN."}, "notes": ["The spectrum is that of independent particles, without local fields or spin–orbit coupling. The free electrons' damping isn't calculated, but taken as 0.1 eV. The transitions between bands are smeared by 0.1 eV, and their lifetimes, which would smooth peaks and dips, are left out.", "A reflectance is a flat surface's at normal incidence, and the colour is that of its mirror reflection in daylight. They and ε are means over polarisations. The film is free-standing and has that mean ε, and the sunlight is AM1.5G. The sphere is far smaller than the wavelength, and a value for a range is a mean over photon energy. The dip is the lowest clear local minimum from 390 to 750 nm, and its place is only rough.", "The lowest plasmon is taken as the first energy at which ε₁ rises through zero with an ε₂ under 2, or under 5 if that zero is sharp. The strongest peak of energy loss can lie far higher. Over 8 eV ε₁ often grazes zero, so the plasmon can be many eV wide, and another zero could have counted. Its energy hasn't been tested against measurement."], "values": {"unscreened_plasma_energy_of_free_electrons_eV": 4.72, "least_unscreened_plasma_energy_over_polarisations_eV": 4.66, "polarisation_of_plasmon_and_onset": "none, as they are those of the mean ε", "lowest_plasmon_eV": 23.35, "interband_onset_eV": null, "reflectance_percent": {"450 nm": 60, "550 nm": 55, "633 nm": 54, "650 nm": 53}, "permittivity_at_633_nm": {"ε1": 15, "ε2": 27}, "dip_in_reflectance": {"wavelength_nm": 660, "reflectance_percent": 53}, "interband_ε2": {"0.5 eV": 53, "0.75 eV": 40, "1 eV": 31, "1.25 eV": 31, "1.5 eV": 30, "2 eV": 28, "3 eV": 46, "5 eV": 7.3}, "colour_CIELAB": {"L*": 79, "a*": 2, "b*": -5, "C*": 5}, "sunlight_absorbed_by_an_opaque_piece_percent": 40, "daylight_through_a_10_nm_film_percent": 14, "width_of_hyperbolic_range_eV": 0.0, "absorption_of_a_small_sphere_in_water_um2_per_um3": {"400 to 700 nm": 6.4, "700 to 1350 nm": 4.0}, "mean_interband_ε2_from_800_to_2500_nm": 35}, "structure": {"cell": {"a": 3.945, "c": 7.788}, "sites": [["Nb", "2a", 0, 0, 0], ["Rh", "2c", 0, 0.5, 0.25], ["Pd", "2b", 0, 0, 0.5], ["Pt", "2d", 0, 0.5, 0.75]], "relaxed_in": "r²SCAN", "starting_structure": "a calculated one from the Alexandria database"}, "ground_state": {"method": "r²SCAN", "program": "dft", "energy_above_hull_meV_per_atom": 32, "magnetic_order": "none"}, "notes_on_the_results": {"notes": ["The free electrons' plasma energy is 4.72 eV (4.7 across c and 4.8 along c). The mean ε₁ first rises through zero at 1.00 eV, but with an ε₂ of 34 that is too damped to count as a plasmon. The lowest zero that is sharp, or has little loss, is the plasmon at 23.35 eV.", "Up to 8 eV, the mean ε₂ of the transitions between bands has a local peak of 47 at 3.0 eV. It is already over 1 at 0.3 eV, the lowest energy that is looked at, so no onset is given. A clear window, in which it stays under 1 just above the plasmon, is looked for only where the plasmon lies under 5 eV.", "At 633 nm, depending on the polarisation, it reflects 56% across c and 48% along c, a contrast of 8 points.", "The absorption of a small sphere of it in water has no strong, clear peak between 0.5 and 5 eV, but rises to 56 μm² per μm³ by 5 eV. The sphere's plasmon needs ε₁ near −3.5 and a small ε₂.", "From 0.76 eV to 1.24 eV, ε₁ is negative for one polarisation and positive for another, and that is the widest of several such stretches. But to count as hyperbolic it has to be larger in size than ε₂ in both, and no such range is 0.05 eV wide. Within that stretch it comes nearest at 1.04 eV, where ε is 8.0 + 31i across c and −9.4 + 36i along c."]}, "run_times": {"this_property": ["r²SCAN single point with independent-particle optics (4 atoms, 972 k-points, 486-point k-mesh for the optics, 74 bands, k·p interpolation between the k-points): 50 s on 4 vCPUs (AMD EPYC)."]}}